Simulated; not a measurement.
{"formula": "BaAg2Ge2", "space_group": "I4/mmm", "property": "surface energy and work function", "of": {"face": "(0 0 1)", "termination": "half a plane of Ba, with Ge at 1.25 Å beneath it as cut"}, "method": {"name": "r²SCAN on a slab", "program": "dft", "known_error": "In our r²SCAN tests, work functions were 0.2 eV too low on average and up to 0.7 (37 faces of 16 crystals), and five elements' mean surface energies within 21% of measurement; compounds' are untested."}, "notes": ["The surface stress is rough: in our test on one face of a metal, it went from 0.8 to 1.9 N/m with the mesh and the thickness.", "The cut leaves half of one plane on each side, and a face that ends in a whole plane can have very different values.", "The cut breaks 18.7 Ba–Ag (3.54 Å), 18.7 Ba–Ge (3.51 Å) and 4.7 Ge–Ge (2.51 Å) bonds per nm², for the two new faces together.", "The slab is bare and stoichiometric. A learned potential (PET-OMat) chose its cut and starting positions, from which r²SCAN relaxed it. A reconstruction may have been missed, and no other thickness was tried."], "structure": {"cell": {"a": 4.63, "c": 10.726}, "sites": [["Ba", "2a", 0, 0, 0], ["Ag", "4d", 0, 0.5, 0.25], ["Ge", "4e", 0, 0, 0.3831]], "relaxed_in": "r²SCAN", "starting_structure": "a measured one from the Crystallography Open Database", "slab": {"atoms": 30, "thickness_A": 16.1, "surface_cell": {"a": 4.63, "b": 9.26, "gamma": 90.0}}}, "values": {"surface_energy_J_per_m2": 1.01, "work_function_eV": 2.27, "tensile_surface_stress_averaged_over_directions_N_per_m": 0.5, "outer_atoms_move_out_from_slab_middle_A": {"Ba": -0.25}}, "ground_state": {"method": "r²SCAN", "program": "dft", "energy_above_hull_meV_per_atom": 17, "magnetic_order": "none"}, "notes_on_the_results": {"notes": ["Another cut of this face gives 1.02 J/m², as the mean of its two sides.", "Another cut of this face gives 0.94 J/m²."]}, "run_times": {"this_property": ["The learned potential PET-OMat, first guess at the structure, which DFT may not use (5 atoms): 9 s on 4 vCPUs (AMD EPYC).", "The learned potential PET-OMat, screening and relaxations of candidate slabs, 3 runs (at most 112 atoms): from 41 s (1 face) to 4.1 min (12 faces) on 16 vCPUs, summing to 5.7 min.", "r²SCAN relaxation in a fixed cell, 6 runs (cell with vacuum): from 53 s (20 atoms, 64 k-points, 4 steps) to 89 s (30 atoms, 32 k-points, 5 steps) on 16 vCPUs (AMD EPYC), summing to 6.4 min.", "r²SCAN single point, 9 runs: from 38 s (10 atoms, 864 k-points) to 1.8 min (40 atoms, 54 k-points, cell with vacuum) on 16 vCPUs (AMD EPYC), summing to 9.4 min.", "r²SCAN single point, 2 runs (5 atoms): 52 s (2,304 k-points) and 94 s (1,944 k-points) on 4 vCPUs (AMD EPYC).", "Together these used 5.9 vCPU-hours.", "These runs were for 6 cuts of its faces together."]}}